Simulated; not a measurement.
{"formula": "C5H11MnNO6", "space_group": "Cc", "property": "orbital make-up of the electronic states", "method": {"name": "r²SCAN+U+rVV10 (U = 1.7 eV on Mn), with Löwdin's projections of the states", "program": "our DFT code", "known_error": "In our tests on eleven compounds of Cr to Ni, VASP's U, which acts on other orbitals than our DFT code's, gave the d states 1 to 9 points more of the valence edge, in one made the lowest empty state another band's, and moved the d states' centre up by up to 0.4 eV and the anion's p down by up to 0.6 in the five where those were compared, while another choice of orbitals often changes a share by 10 to 60% of itself."}, "notes": ["Our DFT code projects the states on free atoms' orbitals, made orthogonal by Löwdin's method, and our own script averages over energy, so counts and shares are approximate.", "A shell's centre is the mean energy of the middle 80% of its filled states, over all its element's atoms, and its marks are the means around their 10% and 90% points. Its count includes its share of the bonds, so a formally empty shell has one too.", "Energies are from the valence-band top, and states are counted down to −12 eV. A shell may have gaps between its marks, so its centre is a mean and needn't be a level. Weight in a distant band can pull a mark far out, and the centre too.", "The U lowers the filled states of the shell that it acts on and raises the empty ones, so these figures depend on its size.", "The shares of the highest filled and the lowest empty state are means over any states that are degenerate with them. Those within 0.3 eV can differ, since a flatter band nearby can outweigh that state.", "The rest of the states lies in shells that aren't named, such as most elements' outer s, or in no orbital, as between the atoms. Most metals' empty p shells aren't projected on, so their neighbours' counts and shares take in part of that weight.", "The remaining notes are on the crystal's structure and ground state.", "In our tests on oxides of divalent Mn or Ni, the gap in r²SCAN with a U was mostly too narrow, by up to 1.8 eV.", "r²SCAN+U+rVV10 can choose the wrong magnetic order, or give one to a crystal that really has none."], "caution": "Some of these results are doubtful; see the notes after them.", "values": {"filled_shells": {"N 2p": {"electrons_per_atom": 3.2, "centre_eV": -7.84, "lower_mark_eV": -10.0, "upper_mark_eV": -4.4}, "H 1s": {"electrons_per_atom": 0.6, "centre_eV": -6.45, "lower_mark_eV": -10.3, "upper_mark_eV": -2.7}, "Mn 3d": {"electrons_per_atom": 5.2, "centre_eV": -2.05, "lower_mark_eV": -4.6, "upper_mark_eV": -0.1}, "C 2p": {"electrons_per_atom": 2.4, "centre_eV": -6.61, "lower_mark_eV": -9.5, "upper_mark_eV": -4.8}, "O 2p": {"electrons_per_atom": 4.8, "centre_eV": -4.46, "lower_mark_eV": -8.4, "upper_mark_eV": -2.0}}, "shares_within_0.3_eV_of_the_valence_band_top_percent": {"Mn 3d": 55, "O 2p": 40, "H 1s": 1, "the rest": 4}, "shares_within_0.3_eV_of_the_conduction_band_bottom_percent": {"C 2p": 50, "O 2p": 31, "Mn 3d": 5, "H 1s": 3, "the rest": 11}, "shares_of_the_highest_filled_state_percent": {"Mn 3d": 53, "O 2p": 42, "H 1s": 1, "the rest": 3}, "shares_of_the_lowest_empty_state_percent": {"C 2p": 49, "O 2p": 30, "Mn 3d": 6, "H 1s": 2, "the rest": 13}}, "structure": {"cell": {"a": 14.338, "b": 8.312, "c": 8.729, "beta": 121.81}, "sites": [["N", "4a", 0.0028, 0.1977, 0.0046], ["H", "4a", 0.0105, 0.3927, 0.8585], ["H", "4a", 0.0525, 0.336, 0.5162], ["H", "4a", 0.0622, 0.2074, 0.8313], ["H", "4a", 0.1118, 0.1677, 0.2836], ["H", "4a", 0.1128, 0.3624, 0.1963], ["H", "4a", 0.1756, 0.1969, 0.1569], ["H", "4a", 0.269, 0.0425, 0.0268], ["H", "4a", 0.2955, 0.4369, 0.4444], ["H", "4a", 0.4169, 0.2626, 0.2247], ["H", "4a", 0.4407, 0.253, 0.5184], ["H", "4a", 0.4903, 0.4264, 0.4873], ["Mn", "4a", 0.3014, 0.2514, 0.7652], ["C", "4a", 0.0534, 0.2031, 0.5175], ["C", "4a", 0.1083, 0.2333, 0.1729], ["C", "4a", 0.2645, 0.4752, 0.0024], ["C", "4a", 0.3287, 0.0281, 0.5114], ["C", "4a", 0.4974, 0.2367, 0.3425], ["O", "4a", 0.1437, 0.1317, 0.6011], ["O", "4a", 0.2504, 0.3331, 0.9453], ["O", "4a", 0.2456, 0.4752, 0.6193], ["O", "4a", 0.3562, 0.1644, 0.5872], ["O", "4a", 0.3653, 0.0299, 0.921], ["O", "4a", 0.4619, 0.3683, 0.9331]], "relaxed_in": "r²SCAN+U+rVV10 (U = 1.7 eV on Mn)", "starting_structure": "a measured one from the Crystallography Open Database"}, "ground_state": {"method": "r²SCAN+U+rVV10", "program": "our DFT code", "energy_above_hull_meV_per_atom": 120, "magnetic_order": "antiferromagnetic"}, "notes_on_the_results": {"notes": ["What a shell has below the lowest energy that is counted, as in the 2s bands of N, O and F, is left out, so its count can be short. That limit may run through a band here, so the marks and centres of H 1s may depend on it.", "The remaining notes are on the crystal's structure and ground state.", "In rougher runs, whose k-points may differ, another magnetic order lies only 2.3 meV per Mn above the one that is given, and has a gap in r²SCAN+U+rVV10 that is about 0.4 eV narrower."]}, "run_times": {"this_property": ["Our DFT code, r²SCAN+U+rVV10 single point with density of states (48 atoms, 4×4×4 k-mesh, 8×8×8 k-mesh for the density of states, spin-polarised): 8.6 min on 16 vCPUs (AMD EPYC)."]}}